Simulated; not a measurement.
{"formula": "BaCaTe4", "space_group": "P4/nbm", "property": "lattice thermal conductivity", "of": {"temperature_K": 300}, "method": {"name": "the phonons' Boltzmann equation with three-phonon, four-phonon and isotope scattering, and wave-like tunnelling between branches, on forces from r²SCAN+rVV10", "program": "The DFT code, phono3py 4.13 and FourPhonon 1.3, with our own scripts for the force constants", "known_error": "In our test of r²SCAN near 300 K on 44 crystals that are bonded in three dimensions, it lay typically 13% above single crystals' measured values and 50% above polycrystals', and one in ten was off by a factor of 2."}, "notes": ["Ba and Ca are ordered here on sites with like surroundings, over which a real sample may mix them at random. The conductivity is the ordered model's. Scattering by disorder is left out, so the disordered alloy's may be several times lower, above all where it mixes unlike masses.", "The conductivity is a mean over directions, for the perfect lattice as it is at 0 K, whether or not that survives to this temperature.", "The force constants were fitted to the forces in 76 randomly displaced supercells, with Born charges found by perturbation theory with r²SCAN.", "The strongest bonds set the cubic forces' share, which says little of a loosely held atom.", "The carriers' medians are weighted by the heat that each mode carries, and that of the free path needn't be the product of the other two. These medians follow whichever modes still carry the heat, so more scattering can raise them.", "Branches are counted from the lowest at each wavevector.", "The phonons' mesh has 729 wavevectors, and a listed mode's share of the heat is that of all its equivalent wavevectors together. The modes nearest Γ also stand for the longer waves that the mesh misses, so their shares, and those of the lowest frequencies, depend on the mesh.", "Tunnelling between branches is in the conductivity, and is left out of the shares of the heat and of the medians.", "Wavevectors q are in the reciprocal axes of the conventional cell.", "The values leave out spin–orbit coupling."], "caution": "Some of these results are doubtful; see the notes after them.", "values": {"conductivity_W_per_m_K": 1.4, "conductivity_by_axis_W_per_m_K": {"a": 1.5, "b": 1.5, "c": 1.2}, "isotopically_pure_conductivity_W_per_m_K": 1.4, "conductivity_in_100_nm_grains_W_per_m_K": 1.1, "conductivity_by_axis_within_one_100_nm_grain_W_per_m_K": {"a": 1.2, "b": 1.2, "c": 0.85}, "frequency_below_which_heat_is_carried_in_100_nm_grains_cm-1": {"50%": 41, "90%": 81}, "percent_of_heat_by_the_lowest_three_branches_in_100_nm_grains": 54, "lattice_thermal_diffusivity_mm2_per_s": 1.2, "isochoric_heat_capacity_MJ_per_m3_K": 1.17, "heat_carriers": {"median_free_path_nm": 21, "median_speed_km_per_s": 1.9, "median_lifetime_ps": 10, "percent_of_heat_capacity_that_carries_half_the_heat": 1.2}, "frequency_below_which_heat_is_carried_cm-1": {"50%": 34, "90%": 76}, "percent_of_heat_by_frequency_cm-1": {"0 to 20": 23, "20 to 30": 18, "30 to 40": 19, "40 to 50": 14, "50 to 60": 10, "60 to 70": 3, "70 to 80": 6, "80 to 90": 3, "over 90": 4}, "percent_of_heat_by_branch": {"1": 20, "2": 19, "3": 24, "4": 6, "5": 4, "6": 3, "7 to 36": 24}, "modes_that_carry_the_most_heat": [{"branch": 3, "at": "q = (1/9, 0, 0)", "equivalent_wavevectors": 4, "frequency_cm-1": 18, "speed_km_per_s": 3.3, "lifetime_ps": 60, "percent_of_heat": 5.5}, {"branch": 3, "at": "q = (0, 0, 1/9)", "equivalent_wavevectors": 2, "frequency_cm-1": 14, "speed_km_per_s": 3.3, "lifetime_ps": 130, "percent_of_heat": 4.4}, {"branch": 1, "at": "q = (1/9, 0, 1/9)", "equivalent_wavevectors": 8, "frequency_cm-1": 13, "speed_km_per_s": 1.9, "lifetime_ps": 82, "percent_of_heat": 3.8}, {"branch": 3, "at": "q = (1/9, 1/9, 0)", "equivalent_wavevectors": 4, "frequency_cm-1": 30, "speed_km_per_s": 3.8, "lifetime_ps": 26, "percent_of_heat": 2.5}, {"branch": 3, "at": "q = (1/9, 0, 1/9)", "equivalent_wavevectors": 8, "frequency_cm-1": 23, "speed_km_per_s": 3.2, "lifetime_ps": 18, "percent_of_heat": 2.5}, {"branch": 2, "at": "q = (1/9, 0, 0)", "equivalent_wavevectors": 4, "frequency_cm-1": 14, "speed_km_per_s": 2.7, "lifetime_ps": 41, "percent_of_heat": 2.4}, {"branch": 3, "at": "q = (1/9, 1/9, 1/9)", "equivalent_wavevectors": 8, "frequency_cm-1": 32, "speed_km_per_s": 3.6, "lifetime_ps": 15, "percent_of_heat": 2.3}, {"branch": 2, "at": "q = (1/9, 0, 1/9)", "equivalent_wavevectors": 8, "frequency_cm-1": 17, "speed_km_per_s": 2.5, "lifetime_ps": 23, "percent_of_heat": 1.9}], "heat_capacity_weighted_anharmonic_linewidth_percent_of_frequency": 2.5, "cubic_forces_at_classical_thermal_displacements_percent_of_harmonic": 23, "four_phonon_percent_of_heat_carrying_phonons_scattering": 8, "tunnelling_percent_of_conductivity": 8}, "structure": {"origin_choice": 2, "cell": {"a": 7.005, "c": 8.461}, "sites": [["Ba", "2a", 0.25, 0.25, 0], ["Ca", "2b", 0.25, 0.25, 0.5], ["Te", "8m", 0.1091, 0.8909, 0.2734]], "relaxed_in": "r²SCAN+rVV10", "starting_structure": "a calculated one from the Alexandria database"}, "ground_state": {"method": "r²SCAN+rVV10", "program": "dft", "energy_above_hull_meV_per_atom": 34, "magnetic_order": "none"}, "notes_on_the_results": {"notes": ["The conductivity would be 8% higher without four-phonon scattering, and unchanged in the relaxation-time approximation.", "Our own correction for the longest sound waves, which phono3py's mesh samples poorly, gives 10% of the conductivity.", "The grains' walls are taken to scatter every phonon. The conductivity in grains includes 0.12 W/(m K) of tunnelling, which was calculated again with the walls' scattering added to the modes' widths. The values by axis within one grain include tunnelling.", "Tunnelling isn't calculated again for the mean values without four-phonon scattering and with one isotope of each element, but is held at 0.11 W/(m K).", "By the fitted force constants, the lowest optical mode at Γ is 34 cm⁻¹, moving the atoms mostly perpendicular to c, with 83% of its kinetic energy on Te and 15% on Ba; and the lowest mode of the waves that double the cell, at Z, is 37 cm⁻¹, moving the atoms mostly perpendicular to c, with 92% of its kinetic energy on Te. Under 40 cm⁻¹ the fit can be off by tens of cm⁻¹, and can hide a weak instability. A mode can be low because its atoms are heavy, so these shares needn't show which atom is held most loosely.", "A separate calculation of its harmonic spectrum, by frozen waves, found no imaginary mode at its own wavevectors.", "The remaining notes are on the crystal's structure and ground state.", "In r²SCAN+rVV10, a gap as narrow as this crystal's is often half the real one, or less."]}, "run_times": {"this_property": ["Drawing of randomly displaced supercells: 1 s on 4 vCPUs (Intel Xeon).", "r²SCAN+rVV10 single point, 80 runs: from 8 s (36 atoms, 4 k-points) to 46 s (60 atoms, 12 k-points) on 16 vCPUs (AMD EPYC), summing to 23 min.", "r²SCAN DFPT permittivity and Born charges with their ground state (12 atoms, 64 k-points, further k-points of its own for the field's response): 39 s on 16 vCPUs (AMD EPYC).", "phono3py and FourPhonon, phonon Boltzmann transport with three-phonon scattering and randomly sampled four-phonon processes, after a fit of force constants to given forces (12 atoms, 729 three-phonon q-points): 2.6 min on 16 vCPUs (AMD EPYC).", "Together these used 6.9 vCPU-hours."]}}